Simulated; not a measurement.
{"formula": "LaSb3Se6", "space_group": "P2_1/m", "property": "Bader charges", "method": {"name": "r²SCAN+rVV10, with Bader's analysis of the density", "program": "our DFT code", "known_error": "In our tests on over 100 crystals, our DFT code's and VASP's mean charges of an element differed by 0.01 e in the median, and by about 0.3 e at most, in perchlorates, where our DFT code's match a calculation with all the electrons."}, "notes": ["Sites are numbered by element in the order of the structure's list, and are given only where an element's atoms differ by 0.05 e or more.", "A Bader charge is not an oxidation state: in a salt it's usually smaller, and in an alloy it also counts how the atoms share the space.", "Our own script averages the atoms' charges, and gives any maximum of the density on a bond between two like atoms of a non-metal or metalloid to those atoms.", "The values leave out spin–orbit coupling.", "The remaining notes are on the crystal's structure and ground state.", "Without spin–orbit coupling, a narrow gap in r²SCAN+rVV10 of a compound of Sb, Te, Hg or Tl can be too wide as well as too narrow."], "values": {"mean_charges_e": {"La": 1.81, "Sb": 1.03, "Se": -0.82}, "charges_of_unlike_sites_e": {"Se1": -0.65, "Se2": -0.73, "Se3": -0.69, "Se4": -0.91, "Se5": -0.87, "Se6": -1.05}, "mean_basin_volumes_Å3": {"La": 21.3, "Sb": 24.5, "Se": 32.1}}, "structure": {"cell": {"a": 12.134, "b": 4.048, "c": 12.12, "beta": 104.7}, "sites": [["La", "2e", 0.1874, 0.25, 0.0328], ["Sb", "2e", 0.3384, 0.25, 0.4347], ["Sb", "2e", 0.5984, 0.25, 0.1517], ["Sb", "2e", 0.9625, 0.25, 0.6946], ["Se", "2e", 0.1252, 0.25, 0.4639], ["Se", "2e", 0.2521, 0.25, 0.7936], ["Se", "2e", 0.5982, 0.25, 0.4157], ["Se", "2e", 0.6133, 0.25, 0.9392], ["Se", "2e", 0.776, 0.25, 0.7639], ["Se", "2e", 0.9669, 0.25, 0.1176]], "relaxed_in": "r²SCAN+rVV10", "starting_structure": "a calculated one from the Open Quantum Materials Database"}, "ground_state": {"method": "r²SCAN+rVV10", "program": "our DFT code", "energy_above_hull_meV_per_atom": 10, "magnetic_order": "none"}, "run_times": {"this_property": ["Our DFT code, r²SCAN+rVV10 single point with Bader charges (20 atoms, 81 k-points): 26 s on 16 vCPUs (AMD EPYC)."]}}